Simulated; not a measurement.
{"formula": "Y3TaO7", "space_group": "C222_1", "property": "point defect", "of": {"defect": "W on Ta's site"}, "method": {"name": "r²SCAN supercell at one k-point, searched from several starting structures in PBEsol, relaxed in VASP, given its energies by single points in our DFT code, corrected for its size, and set against HSE06's band edges", "program": "VASP 6.6.1 for the supercells' structures, with our DFT code for their energies, our DFT code for the band edges and the permittivity, and pydefect 0.10.1 for the correction", "known_error": "Twenty donors' levels were 0.15 eV from measured ones on average, but the seven deeper than 0.1 eV were 0.4 off and the worst 1.4; formation energies were 0.5 eV off for Schottky and Frenkel pairs, nearly all in halides, and a like calculation of neutral oxygen vacancies was 0.8 eV off. All those tests but the oxygen vacancies' had VASP's energies for the supercells, and not our DFT code's. The cells weren't relaxed again in our DFT code, which would usually change the energies only slightly. A capture's relaxation and emission peak are more sensitive to that."}, "notes": ["Charges from +1 to −3 were calculated, in a supercell of 66 atoms whose images lie 9.8 Å apart. There, at one mean-value k-point, away from Γ, VASP relaxed 19 defect structures with PBEsol, and then, with r²SCAN, the best at each charge that the defect held. A relaxation stops, often at its first step in the second functional, once it is predicted to gain under 4 meV more in the first or 8 meV in the second, and that gain is counted. One that runs out of steps may have up to 50 meV left. The size correction (after Kumagai and Oba) uses a static permittivity of 22 to 24 by axis.", "Where W has a partly filled d or f shell, its levels are less sure, since r²SCAN misplaces such a shell.", "The remaining notes are on the crystal's structure and ground state.", "In a wide-gap oxide of Ti, V, Nb, Ta, Mo or W, the gap in r²SCAN is typically 0 to 15% below the measured edge of absorption, by our tests."], "caution": "Some of these results are doubtful; see the notes after them.", "values": {"host_band_gap_eV": 5.15, "stable_charges": [1, 0, -2, -3], "further_charges_may_be_stable": true, "transition_levels": [{"charges": "+1/0", "above_valence_band_eV": 3.51, "below_conduction_band_eV": 1.64}, {"charges": "0/-2", "above_valence_band_eV": 4.11, "below_conduction_band_eV": 1.04}, {"charges": "-2/-3", "above_valence_band_eV": 4.33, "below_conduction_band_eV": 0.82}], "formation_energy_with_fermi_level_at_valence_band_top_eV": {"+1": -2.87, "0": 0.64, "-1": 4.81, "-2": 8.85, "-3": 13.18}, "formation_energy_with_fermi_level_in_mid_gap_eV": -0.3, "growth_for_these_energies": {"favours_the_defect": "most", "chemical_potentials_from_elements_at_0_K_eV": {"W": 0.0, "Ta": -2.93}, "in_equilibrium_with": ["elemental W", "solid YTaO₄ from the Materials Project", "solid Y₆WO₁₂ from the Materials Project"]}, "unpaired_electrons": {"+1": 0, "0": 1, "-2": 1, "-3": 2}, "capture_of_a_carrier": {"charge_before": 0, "captures": "hole", "zero_phonon_line_eV": 3.51, "relaxation_energy_eV": 1.04, "mean_phonon_energy_meV": 75, "huang_rhys_factor": 13.8, "classical_barrier_to_nonradiative_capture_eV": 1.46, "emission_peak_if_radiative_eV": 2.47, "emission_width_at_300_K_eV": 0.7}}, "structure": {"cell": {"a": 7.505, "b": 10.491, "c": 7.432}, "sites": [["Y", "4a", -0.0324, 0, 0], ["Y", "8c", 0.2328, 0.2675, 0.2579], ["Ta", "4a", 0.4982, 0, 0], ["O", "4b", 0, 0.1396, 0.25], ["O", "4b", 0, 0.433, 0.25], ["O", "4b", 0, 0.8712, 0.25], ["O", "8c", 0.1804, 0.3717, 0.5425], ["O", "8c", 0.2046, 0.3772, 0.9755]], "relaxed_in": "r²SCAN", "starting_structure": "a measured one from the Crystallography Open Database"}, "ground_state": {"method": "r²SCAN", "program": "our DFT code", "energy_above_hull_meV_per_atom": 0, "magnetic_order": "none"}, "notes_on_the_results": {"notes": ["Aligned by the mean electrostatic potential, HSE06's valence-band top lies 0.73 eV below r²SCAN's, and its conduction-band bottom 0.34 eV above r²SCAN's, whose gap is 4.08 eV with the supercell's settings. These values leave out spin–orbit coupling, which narrows the ground state's gap by 0.07 eV. Unless it is said below, a deep level stays put while those edges move, so its depth changes by that edge's shift.", "The formation energies and levels are from single points in our DFT code with r²SCAN, at the same k-point, on the structures that VASP relaxed: the perfect cell's and the defect's at charges of +1, 0, −1, −2 and −3. The elements' energies are our DFT code's too, as the chemical potentials are. The structures, the spins, the orbitals that decide which states count and the relaxation that follows a capture are VASP's. So are r²SCAN's own gap and band edges above, and the energy by which the perfect crystal traps a carrier, which therefore compares only roughly with the energies here.", "The level (0/−2) takes more than one electron at once, but there the charge −1 lies 0.07 eV higher, so near that a negative U isn't shown.", "At a charge of +1, it has 6 O at 1.85 to 1.96 Å, where Ta had 6 O at 1.93 to 2.02 Å. At a charge of 0, with one unpaired electron and 80% of the atoms' spin on one W, it has 6 O at 1.87 to 2.05 Å, where Ta had 6 O at 1.93 to 2.02 Å. At a charge of −2, with one unpaired electron and 80% of the atoms' spin on one W, it has 6 O at 2.01 to 2.14 Å, where Ta had 6 O at 1.93 to 2.02 Å, and lies 0.3 Å off the site. At a charge of −3, with two unpaired electrons and 82% of the atoms' spin on one W, it has 6 O at 2.03 to 2.17 Å, where Ta had 6 O at 1.93 to 2.02 Å, and lies 0.3 Å off the site.", "At a charge of 0 the defect can capture a hole from the valence-band top, which frees 3.51 eV. The atoms then move, by 2.0 amu^½ Å in mass-weighted distance, and give 1.04 eV to phonons, so the emission peaks at 2.47 eV. Of that relaxation, 0.41 eV is the correction for the cell's size, mostly for the ions' polarisation beyond it. The motion and its forces are only those within the cell. By the forces that set off that motion, the phonons' mean energy is 75 meV, and so the Huang–Rhys factor is 14. That makes the band 0.66 eV wide at half its height in the cold, and 0.70 eV at 300 K. The two states' parabolas cross 1.5 eV up, which is the classical barrier to capture without light. Any error in HSE06's gap passes into these energies. Stiff modes rule the phonons' mean energy, so the Huang–Rhys factor is a lower bound. The hole is taken from its band's edge, though by this method it first traps itself in this crystal, by 0.67 eV, which would lower the zero-phonon line by as much. In our tests in GaN, this method's emission peaks were 0.15 to 0.9 eV too low.", "O₂ is taken as no richer than at 1000 K and 1 bar, and all else is at 0 K. With the Fermi level less than 2.87 eV above the valence-band top, or less than 0.75 eV below the conduction-band bottom, its energy is below zero, so it would form until it had pushed the Fermi level back.", "By this method, the last electron at a charge of −3 is bound hardly more deeply, if at all, than one that traps itself in the perfect crystal, which gains 0.84 eV with its self-interaction avoided. So it may belong or pass to the host, and that charge may not be stable. Each charge's spin was chosen in PBEsol, at a k-point that splits degenerate levels, so a higher one may be the true one. Only the nearest neighbours are listed, so longer bonds may be left out. In such a compound of Ta, HSE06's gap may be too wide as well as too narrow, and the levels' depths err with it. The edges' error also passes into the formation energies of charged states, and of those with a shallow or localised carrier.", "Another form of this crystal is 1 meV per atom lower, so this one may be unstable to a distortion that this supercell can't hold."]}, "run_times": {"this_property": ["Our DFT code, r²SCAN single point, 7 runs: from 15 s (22 atoms, 36 k-points) to 2.1 min (66 atoms, 1 k-point, spin-polarised, charged cell) on 4 vCPUs, summing to 8.9 min.", "Our DFT code, HSE06 single point with band energies (22 atoms, 3×3×3 k-mesh, bands at 4 k-points): 82 s on 16 vCPUs (AMD EPYC).", "Our DFT code, r²SCAN single point with band energies (22 atoms, 64 k-points, bands at 4 k-points): 20 s on 4 vCPUs (AMD EPYC).", "Our DFT code, r²SCAN DFPT Γ-point phonons, permittivity and Born charges with their ground state (22 atoms, 36 k-points, further k-points of its own for the field's response): 81 s on 16 vCPUs (AMD EPYC).", "pydefect, finite-size charge corrections, 22 runs: 2 to 3 s each on 4 vCPUs (AMD EPYC), summing to 58 s.", "Its runs, timed or not, include those on the perfect crystal, and any on an element, but not those behind its hull of competing phases."]}}